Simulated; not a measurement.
{"formula": "V8Ga2P", "space_group": "C2/m", "property": "plasma frequency and Fermi velocity", "method": {"name": "r²SCAN", "program": "The DFT code and BoltzTraP2 26.3.1", "known_error": "In our tests on 28 metals, its plasma frequencies missed the measured ones by 13% in the median and were mostly too high, most of all in the magnets Fe and FeSn, at 1.7 and 2.6 times the measured."}, "notes": ["BoltzTraP2 interpolated the bands from 4446 irreducible k-points. The sums over the Fermi surface are at 300 K, without spin–orbit coupling. The plasma frequency is Drude's, unscreened. All electrons are taken to have one mean free path λ, which isn't calculated. Correlations that make electrons heavier are left out.", "These are the figures of the magnetic order that is given, and can change much with that order.", "The remaining notes are on the crystal's structure and ground state.", "r²SCAN can give a metal moments that are too large, or that the real one lacks, and can choose the wrong order."], "values": {"plasma_frequency_eV": 1.85, "rms_fermi_velocity_1e5_m_per_s": 1.57, "resistivity_times_mean_free_path_1e-16_ohm_m2": 24.2, "lowest_plasma_frequency_eV": 1.2, "highest_plasma_frequency_eV": 2.37, "resistivity_times_mean_free_path_along_best_axis_1e-16_ohm_m2": 15.1, "resistivity_times_mean_free_path_along_worst_axis_1e-16_ohm_m2": 53.2}, "structure": {"cell": {"a": 14.315, "b": 4.328, "c": 4.717, "beta": 95.2}, "sites": [["V", "4i", 0.0853, 0, 0.5213], ["V", "4i", 0.1715, 0, 0.0925], ["V", "4i", 0.2674, 0, 0.6645], ["V", "4i", 0.4563, 0, 0.7489], ["Ga", "4i", 0.3514, 0, 0.2143], ["P", "2a", 0, 0, 0]], "relaxed_in": "r²SCAN", "starting_structure": "a calculated one from the Alexandria database"}, "ground_state": {"method": "r²SCAN", "program": "dft", "energy_above_hull_meV_per_atom": 105, "magnetic_order": "antiferromagnetic"}, "notes_on_the_results": {"notes": ["The plasma frequency is 2.37 eV along b, 1.80 at 23° from [10−1] and 1.20 at 31° from [101], with a root mean square of 1.85. On their own k-mesh, these sums have 0.70 states per eV and atom at the Fermi level.", "The resistivity times λ is 15.1 × 10⁻¹⁶ Ω m² along b, 25.7 at 24° from [10−1] and 53.2 at 29° from [101], with a harmonic mean of 24.2."]}, "run_times": {"this_property": ["r²SCAN single point with band energies, 22 runs (22 atoms, 324 k-points, spin-polarised): from 55 s (bands at 85 k-points) to 6.1 min (bands at 445 k-points) on 16 vCPUs, summing to 52 min.", "BoltzTraP2, band interpolation and Boltzmann transport, 4 runs (22 atoms, 24 bands): from 6 s (85 irreducible k-points) to 19 s (1,574 irreducible k-points) on 4 vCPUs (Intel Xeon), summing to 39 s.", "BoltzTraP2, band interpolation and Boltzmann transport (22 atoms, 24 bands, 4,446 irreducible k-points): 1.7 min on 32 vCPUs (AMD EPYC).", "Together these used 15 vCPU-hours."]}}